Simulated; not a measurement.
{"material": "amorphous Al₀.₅Ge₀.₅O₁.₅N₀.₁₇ on GaN", "family": "amorphous insulators on GaN and silicon carbide", "design": {"channel": "GaN", "host": "Al", "guest": "Ge", "share": 0.5, "nitrogen": 0.1}, "what": "one periodic stack of amorphous Al₀.₅Ge₀.₅O₁.₅N₀.₁₇ and GaN(0001), with two interfaces", "formula": "Al24Ga120Ge24H18N130O78", "method": "Quenched from the melt with the learned potential PET-MAD, and partly relaxed in r²SCAN with the channel's inner planes held. The barriers use this stack's line-up, HSE06 edges for the channel, and dielectric-dependent PBE0 edges for the vibrating glass. The channel is two mirrored halves, whose backs are capped with hydrogen and face each other across a gap.", "check_against_measurements": {"summary": "Barriers for holes were compared with 18 photoemission values from three groups, mostly of simple oxides on GaN. A change of insulator within one group's values was 0.63 eV off, against 1.03 eV for predicting no change, but among the metal oxides alone it was hardly better than predicting no change. Barriers for electrons failed the same check (1.6 eV off, no better than no change), and oxynitrides, the interface's own dipole and the other properties are unchecked.", "properties": {"barrier for holes": {"bar": "missed, with an error in a change of 0.63 eV, where 0.5 was allowed and predicting no change gives 1.03", "least_change_taken_as_resolved": "0.65 eV"}}, "failed": {"barrier for electrons": "an error in a change of 1.63 eV, against a bar of 0.50 and 1.60 for predicting no change"}}, "known_limit": "Against 12 measured cases on GaN and SiC, ten of this method's conduction edges were within about 0.8 eV, as often high as low. MgO's was about 3 eV too low, and that of an oxide of Al and Ti 1.5 eV too high. So a change in the barrier for electrons between insulators was no better than predicting none.", "caveats": ["By our own rule, a cell is partly crystallised if its cations' strongest Bragg peak is over half a perfect crystal's. Glassy ones have 0.15 to 0.4 of it, and some lie between.", "The hybrid's gaps of these glasses can miss those of real films by about 2 eV either way. Silica's is 9.9 eV against a measured 8.9 (Afanas'ev and Stesmans, 2000), and MgO's barriers on GaN are 2.3 eV for holes and 0.1 for electrons, against a measured 1.2 and 2.8 (Supardan and colleagues, 2019)."], "against_photoemission": "This very pair wasn't compared. In the check's Al₂O₃ on GaN, the insulator's conduction edge over the channel's valence edge is 0.13 eV above the median of 3 series of measurements (whose values span 0.8 eV), and the barrier for holes is within 0.1 eV of the median of 2 series of measurements (whose values span 0.8 eV). In the check's Al₀.₆₄Ti₀.₃₆O₁.₆₈ on GaN, the insulator's conduction edge over the channel's valence edge is 1.55 eV above one group's measured value, and the barrier for holes is 0.66 eV above one group's measured value. Nitrogen moves the valence edge, and this design may miss by another amount.", "quench_ps": 13.8, "partly_crystallised": false, "strongest_bragg_peak_of_the_cations": 0.209, "barriers_ev": {"electrons": 2.983, "holes": -0.132}, "r2scan_gap_at_one_k_point_ev": 0.682, "largest_force_left_ev_angstrom": 0.075, "structure_from_learned_potential": {"lattice_angstrom": [[9.567, 5.524, 0.0], [-9.567, 5.524, 0.0], [0.0, 0.0, 48.353]], "sites_fractional": [["Ga", 0.0026, 0.4969, 0.5802], ["Ga", 0.169, 0.8339, 0.5788], ["Ga", 0.0, 0.9961, 0.5802], ["Ga", 0.1722, 0.3338, 0.5786], ["Ga", 0.3405, 0.6598, 0.5835], ["Ga", 0.3409, 0.1685, 0.5786], ["Ga", 0.5019, 0.5013, 0.5755], ["Ga", 0.6695, 0.8363, 0.5793], ["Ga", 0.4998, 0.9938, 0.5799], ["Ga", 0.669, 0.3345, 0.5802], ["Ga", 0.8385, 0.6638, 0.5813], ["Ga", 0.8423, 0.1677, 0.5794], ["N", 0.1721, 0.6652, 0.5695], ["N", 0.3369, 0.9993, 0.5663], ["N", 0.1698, 0.1639, 0.5678], ["N", 0.3337, 0.4995, 0.5649], ["N", 0.5, 0.8293, 0.5668], ["N", 0.5061, 0.3327, 0.5652], ["N", 0.6744, 0.6705, 0.5677], ["N", 0.8363, 0.0001, 0.5659], ["N", 0.6696, 0.1653, 0.5694], ["N", 0.8361, 0.4969, 0.567], ["N", 0.0015, 0.8306, 0.5663], ["N", 0.0047, 0.3341, 0.5661], ["Ga", 0.1681, 0.6662, 0.5275], ["Ga", 0.3338, 0.9997, 0.5261], ["Ga", 0.1668, 0.1661, 0.5266], ["Ga", 0.3326, 0.5007, 0.5256], ["Ga", 0.4993, 0.8319, 0.5267], ["Ga", 0.5009, 0.3327, 0.5254], ["Ga", 0.669, 0.6684, 0.5265], ["Ga", 0.8338, 0.9999, 0.5261], ["Ga", 0.667, 0.1665, 0.5271], ["Ga", 0.8337, 0.4999, 0.5266], ["Ga", 0.9998, 0.8329, 0.5263], ["Ga", 0.0005, 0.3337, 0.5261], ["N", 0.0, 0.5, 0.5133], ["N", 0.1667, 0.8333, 0.5133], ["N", 0.0, 0.0, 0.5133], ["N", 0.1667, 0.3333, 0.5133], ["N", 0.3333, 0.6667, 0.5133], ["N", 0.3333, 0.1667, 0.5133], ["N", 0.5, 0.5, 0.5133], ["N", 0.6667, 0.8333, 0.5133], ["N", 0.5, 0.0, 0.5133], ["N", 0.6667, 0.3333, 0.5133], ["N", 0.8333, 0.6667, 0.5133], ["N", 0.8333, 0.1667, 0.5133], ["Ga", 0.0, 0.5, 0.4728], ["Ga", 0.1667, 0.8333, 0.4728], ["Ga", 0.0, 0.0, 0.4728], ["Ga", 0.1667, 0.3333, 0.4728], ["Ga", 0.3333, 0.6667, 0.4728], ["Ga", 0.3333, 0.1667, 0.4728], ["Ga", 0.5, 0.5, 0.4728], ["Ga", 0.6667, 0.8333, 0.4728], ["Ga", 0.5, 0.0, 0.4728], ["Ga", 0.6667, 0.3333, 0.4728], ["Ga", 0.8333, 0.6667, 0.4728], ["Ga", 0.8333, 0.1667, 0.4728], ["N", 0.1667, 0.6667, 0.4596], ["N", 0.3333, 1.0, 0.4596], ["N", 0.1667, 0.1667, 0.4596], ["N", 0.3333, 0.5, 0.4596], ["N", 0.5, 0.8333, 0.4596], ["N", 0.5, 0.3333, 0.4596], ["N", 0.6667, 0.6667, 0.4596], ["N", 0.8333, 1.0, 0.4596], ["N", 0.6667, 0.1667, 0.4596], ["N", 0.8333, 0.5, 0.4596], ["N", 0.0, 0.8333, 0.4596], ["N", 1.0, 0.3333, 0.4596], ["Ga", 0.1667, 0.6667, 0.4191], ["Ga", 0.3333, 1.0, 0.4191], ["Ga", 0.1667, 0.1667, 0.4191], ["Ga", 0.3333, 0.5, 0.4191], ["Ga", 0.5, 0.8333, 0.4191], ["Ga", 0.5, 0.3333, 0.4191], ["Ga", 0.6667, 0.6667, 0.4191], ["Ga", 0.8333, 1.0, 0.4191], ["Ga", 0.6667, 0.1667, 0.4191], ["Ga", 0.8333, 0.5, 0.4191], ["Ga", 0.0, 0.8333, 0.4191], ["Ga", 1.0, 0.3333, 0.4191], ["N", 0.0, 0.5, 0.4059], ["N", 0.1667, 0.8333, 0.4059], ["N", 0.0, 0.0, 0.4059], ["N", 0.1667, 0.3333, 0.4059], ["N", 0.3333, 0.6667, 0.4059], ["N", 0.3333, 0.1667, 0.4059], ["N", 0.5, 0.5, 0.4059], ["N", 0.6667, 0.8333, 0.4059], ["N", 0.5, 0.0, 0.4059], ["N", 0.6667, 0.3333, 0.4059], ["N", 0.8333, 0.6667, 0.4059], ["N", 0.8333, 0.1667, 0.4059], ["Ga", 0.0, 0.5, 0.3654], ["Ga", 0.1667, 0.8333, 0.3654], ["Ga", 0.0, 0.0, 0.3654], ["Ga", 0.1667, 0.3333, 0.3654], ["Ga", 0.3333, 0.6667, 0.3654], ["Ga", 0.3333, 0.1667, 0.3654], ["Ga", 0.5, 0.5, 0.3654], ["Ga", 0.6667, 0.8333, 0.3654], ["Ga", 0.5, 0.0, 0.3654], ["Ga", 0.6667, 0.3333, 0.3654], ["Ga", 0.8333, 0.6667, 0.3654], ["Ga", 0.8333, 0.1667, 0.3654], ["N", 0.1667, 0.6667, 0.3522], ["N", 0.3333, 1.0, 0.3522], ["N", 0.1667, 0.1667, 0.3522], ["N", 0.3333, 0.5, 0.3522], ["N", 0.5, 0.8333, 0.3522], ["N", 0.5, 0.3333, 0.3522], ["N", 0.6667, 0.6667, 0.3522], ["N", 0.8333, 1.0, 0.3522], ["N", 0.6667, 0.1667, 0.3522], ["N", 0.8333, 0.5, 0.3522], ["N", 0.0, 0.8333, 0.3522], ["N", 1.0, 0.3333, 0.3522], ["H", 0.3333, 1.0, 0.3311], ["H", 0.1667, 0.1667, 0.3311], ["H", 0.3333, 0.5, 0.3311], ["H", 0.5, 0.8333, 0.3311], ["H", 0.6667, 0.6667, 0.3311], ["H", 0.6667, 0.1667, 0.3311], ["H", 0.8333, 0.5, 0.3311], ["H", 0.0, 0.8333, 0.3311], ["H", 1.0, 0.3333, 0.3311], ["Ga", 0.0032, 0.5057, 0.0007], ["Ga", 0.1734, 0.8412, 0.0013], ["Ga", 0.9994, 0.0053, 0.001], ["Ga", 0.1693, 0.3361, 0.0033], ["Ga", 0.3388, 0.6748, 0.9985], ["Ga", 0.3386, 0.1684, 0.9985], ["Ga", 0.5067, 0.5147, 0.9972], ["Ga", 0.6728, 0.8468, 0.0026], ["Ga", 0.5014, 0.0021, 0.0009], ["Ga", 0.6692, 0.3431, 0.9989], ["Ga", 0.8405, 0.6765, 0.0015], ["Ga", 0.8305, 0.1714, 1.0], ["N", 0.1711, 0.67, 0.0133], ["N", 0.3378, 0.0054, 0.0144], ["N", 0.172, 0.171, 0.0123], ["N", 0.3362, 0.5037, 0.012], ["N", 0.5005, 0.8369, 0.0147], ["N", 0.5025, 0.3437, 0.0109], ["N", 0.673, 0.6767, 0.0133], ["N", 0.836, 0.0119, 0.0152], ["N", 0.665, 0.1751, 0.0131], ["N", 0.835, 0.505, 0.0136], ["N", 0.005, 0.8407, 0.0139], ["N", 0.0021, 0.3366, 0.0122], ["Ga", 0.168, 0.6673, 0.0536], ["Ga", 0.3341, 0.0006, 0.0541], ["Ga", 0.1678, 0.1663, 0.0538], ["Ga", 0.3352, 0.5018, 0.0534], ["Ga", 0.4994, 0.8336, 0.0542], ["Ga", 0.5006, 0.3349, 0.0525], ["Ga", 0.6674, 0.6676, 0.0538], ["Ga", 0.8334, 0.0015, 0.0546], ["Ga", 0.6659, 0.1677, 0.0536], ["Ga", 0.833, 0.5001, 0.0539], ["Ga", 0.0007, 0.834, 0.0541], ["Ga", 0.9994, 0.3334, 0.0539], ["N", 0.0, 0.5, 0.0669], ["N", 0.1667, 0.8333, 0.0669], ["N", 0.0, 0.0, 0.0669], ["N", 0.1667, 0.3333, 0.0669], ["N", 0.3333, 0.6667, 0.0669], ["N", 0.3333, 0.1667, 0.0669], ["N", 0.5, 0.5, 0.0669], ["N", 0.6667, 0.8333, 0.0669], ["N", 0.5, 0.0, 0.0669], ["N", 0.6667, 0.3333, 0.0669], ["N", 0.8333, 0.6667, 0.0669], ["N", 0.8333, 0.1667, 0.0669], ["Ga", 0.0, 0.5, 0.1074], ["Ga", 0.1667, 0.8333, 0.1074], ["Ga", 0.0, 0.0, 0.1074], ["Ga", 0.1667, 0.3333, 0.1074], ["Ga", 0.3333, 0.6667, 0.1074], ["Ga", 0.3333, 0.1667, 0.1074], ["Ga", 0.5, 0.5, 0.1074], ["Ga", 0.6667, 0.8333, 0.1074], ["Ga", 0.5, 0.0, 0.1074], ["Ga", 0.6667, 0.3333, 0.1074], ["Ga", 0.8333, 0.6667, 0.1074], ["Ga", 0.8333, 0.1667, 0.1074], ["N", 0.1667, 0.6667, 0.1207], ["N", 0.3333, 1.0, 0.1207], ["N", 0.1667, 0.1667, 0.1207], ["N", 0.3333, 0.5, 0.1207], ["N", 0.5, 0.8333, 0.1207], ["N", 0.5, 0.3333, 0.1207], ["N", 0.6667, 0.6667, 0.1207], ["N", 0.8333, 1.0, 0.1207], ["N", 0.6667, 0.1667, 0.1207], ["N", 0.8333, 0.5, 0.1207], ["N", 0.0, 0.8333, 0.1207], ["N", 1.0, 0.3333, 0.1207], ["Ga", 0.1667, 0.6667, 0.1611], ["Ga", 0.3333, 1.0, 0.1611], ["Ga", 0.1667, 0.1667, 0.1611], ["Ga", 0.3333, 0.5, 0.1611], ["Ga", 0.5, 0.8333, 0.1611], ["Ga", 0.5, 0.3333, 0.1611], ["Ga", 0.6667, 0.6667, 0.1611], ["Ga", 0.8333, 1.0, 0.1611], ["Ga", 0.6667, 0.1667, 0.1611], ["Ga", 0.8333, 0.5, 0.1611], ["Ga", 0.0, 0.8333, 0.1611], ["Ga", 1.0, 0.3333, 0.1611], ["N", 0.0, 0.5, 0.1744], ["N", 0.1667, 0.8333, 0.1744], ["N", 0.0, 0.0, 0.1744], ["N", 0.1667, 0.3333, 0.1744], ["N", 0.3333, 0.6667, 0.1744], ["N", 0.3333, 0.1667, 0.1744], ["N", 0.5, 0.5, 0.1744], ["N", 0.6667, 0.8333, 0.1744], ["N", 0.5, 0.0, 0.1744], ["N", 0.6667, 0.3333, 0.1744], ["N", 0.8333, 0.6667, 0.1744], ["N", 0.8333, 0.1667, 0.1744], ["Ga", 0.0, 0.5, 0.2149], ["Ga", 0.1667, 0.8333, 0.2149], ["Ga", 0.0, 0.0, 0.2149], ["Ga", 0.1667, 0.3333, 0.2149], ["Ga", 0.3333, 0.6667, 0.2149], ["Ga", 0.3333, 0.1667, 0.2149], ["Ga", 0.5, 0.5, 0.2149], ["Ga", 0.6667, 0.8333, 0.2149], ["Ga", 0.5, 0.0, 0.2149], ["Ga", 0.6667, 0.3333, 0.2149], ["Ga", 0.8333, 0.6667, 0.2149], ["Ga", 0.8333, 0.1667, 0.2149], ["N", 0.1667, 0.6667, 0.2281], ["N", 0.3333, 1.0, 0.2281], ["N", 0.1667, 0.1667, 0.2281], ["N", 0.3333, 0.5, 0.2281], ["N", 0.5, 0.8333, 0.2281], ["N", 0.5, 0.3333, 0.2281], ["N", 0.6667, 0.6667, 0.2281], ["N", 0.8333, 1.0, 0.2281], ["N", 0.6667, 0.1667, 0.2281], ["N", 0.8333, 0.5, 0.2281], ["N", 0.0, 0.8333, 0.2281], ["N", 1.0, 0.3333, 0.2281], ["H", 0.3333, 1.0, 0.2492], ["H", 0.1667, 0.1667, 0.2492], ["H", 0.3333, 0.5, 0.2492], ["H", 0.5, 0.8333, 0.2492], ["H", 0.6667, 0.6667, 0.2492], ["H", 0.6667, 0.1667, 0.2492], ["H", 0.8333, 0.5, 0.2492], ["H", 0.0, 0.8333, 0.2492], ["H", 1.0, 0.3333, 0.2492], ["Ge", 0.5268, 0.7175, 0.9459], ["Al", 0.1316, 0.1565, 0.7704], ["N", 0.4152, 0.395, 0.6585], ["O", 0.2749, 0.3729, 0.7122], ["O", 0.9876, 0.7455, 0.7793], ["O", 0.6705, 0.3708, 0.6204], ["Al", 0.4143, 0.1623, 0.7683], ["Ge", 0.3521, 0.3026, 0.6906], ["O", 0.1867, 0.3204, 0.7831], ["O", 0.6564, 0.8748, 0.9653], ["O", 0.1031, 0.0233, 0.795], ["O", 0.0211, 0.8363, 0.6678], ["O", 0.3928, 0.173, 0.6163], ["O", 0.7738, 0.3439, 0.7223], ["Al", 0.844, 0.2084, 0.8833], ["O", 0.8611, 0.6722, 0.9615], ["Al", 0.341, 0.0065, 0.6315], ["Ge", 0.9886, 0.084, 0.9355], ["O", 0.6941, 0.3889, 0.9576], ["O", 0.7613, 0.0252, 0.8657], ["O", 0.8245, 0.8298, 0.8839], ["Al", 0.829, 0.7751, 0.7938], ["Ge", 0.8451, 0.4929, 0.6355], ["O", 0.1444, 0.9053, 0.7178], ["N", 0.5707, 0.8381, 0.9156], ["O", 0.468, 0.2931, 0.7922], ["O", 0.6875, 0.9053, 0.717], ["O", 0.8855, 0.3647, 0.9083], ["O", 0.7895, 0.1841, 0.9632], ["O", 0.3679, 0.0099, 0.912], ["O", 0.3265, 0.0184, 0.666], ["O", 0.549, 0.3305, 0.8936], ["O", 0.0977, 0.8299, 0.8743], ["N", 0.9642, 0.9597, 0.6185], ["Al", 0.0067, 0.9116, 0.886], ["O", 0.8857, 0.3151, 0.8492], ["Al", 0.0364, 0.3462, 0.6378], ["O", 0.5181, 0.8579, 0.6702], ["O", 0.4199, 0.9262, 0.7177], ["O", 0.7074, 0.5883, 0.9107], ["Ge", 0.8657, 0.3336, 0.6908], ["O", 0.023, 0.0786, 0.7412], ["Al", 0.1667, 0.3444, 0.9085], ["O", 0.1727, 0.8812, 0.6168], ["Ge", 0.6786, 0.4962, 0.8786], ["O", 0.9908, 0.5136, 0.9628], ["O", 0.9293, 0.2665, 0.6652], ["Ge", 0.5892, 0.2037, 0.7136], ["Al", 0.894, 0.5644, 0.7904], ["O", 0.2864, 0.2729, 0.8361], ["O", 0.6945, 0.1095, 0.8157], ["O", 0.273, 0.314, 0.8861], ["O", 0.806, 0.981, 0.6672], ["N", 0.3842, 0.6544, 0.6214], ["Ge", 0.7151, 0.939, 0.7536], ["O", 0.0842, 0.583, 0.8663], ["O", 0.1761, 0.4271, 0.8344], ["Al", 0.1533, 0.8873, 0.7923], ["Al", 0.7992, 0.0444, 0.8287], ["Al", 0.4528, 0.9561, 0.7531], ["O", 0.2114, 0.8811, 0.8256], ["O", 0.5473, 0.8854, 0.7666], ["Al", 0.4978, 0.3445, 0.6313], ["O", 0.3666, 0.6705, 0.9613], ["O", 0.0631, 0.0079, 0.9157], ["Ge", 0.5748, 0.4444, 0.8117], ["Ge", 0.8429, 0.007, 0.6327], ["O", 0.4623, 0.5199, 0.807], ["Al", 0.0008, 0.695, 0.8478], ["Al", 0.764, 0.2576, 0.7571], ["Ge", 0.1465, 0.063, 0.7226], ["O", 0.0262, 0.2529, 0.8838], ["O", 0.7783, 0.8304, 0.7638], ["Al", 0.0417, 0.4668, 0.8379], ["O", 0.8417, 0.5686, 0.8657], ["Ge", 0.0494, 0.5288, 0.9004], ["O", 0.8958, 0.1717, 0.6165], ["Al", 0.2297, 0.9768, 0.855], ["Ge", 0.6568, 0.0151, 0.9399], ["Ge", 0.6907, 0.5449, 0.9449], ["Ge", 0.1834, 0.8823, 0.6837], ["Al", 0.4015, 0.3008, 0.8668], ["O", 0.335, 0.6306, 0.7087], ["N", 0.68, 0.1557, 0.6873], ["O", 0.1788, 0.3573, 0.6166], ["O", 0.4706, 0.4619, 0.6116], ["Ge", 0.7079, 0.2403, 0.8371], ["N", 0.5612, 0.1582, 0.7502], ["O", 0.9463, 0.99, 0.9659], ["O", 0.4886, 0.9839, 0.9621], ["N", 0.5523, 0.5689, 0.9586], ["Ge", 0.3408, 0.4836, 0.6368], ["O", 0.32, 0.9703, 0.7733], ["Al", 0.3711, 0.7878, 0.6955], ["O", 0.0138, 0.6524, 0.9153], ["O", 0.2167, 0.748, 0.678], ["Ge", 0.335, 0.99, 0.9466], ["O", 0.6588, 0.1802, 0.872], ["O", 0.547, 0.4713, 0.8534], ["O", 0.4577, 0.9529, 0.6182], ["O", 0.8417, 0.4013, 0.7779], ["O", 0.3859, 0.1269, 0.8651], ["O", 0.7358, 0.5824, 0.7974], ["O", 0.999, 0.5783, 0.8195], ["O", 0.9701, 0.4516, 0.619], ["Ge", 0.2003, 0.4708, 0.6991], ["O", 0.2771, 0.1643, 0.7493], ["Ge", 0.7367, 0.9128, 0.8948], ["Al", 0.7819, 0.3064, 0.9394], ["O", 0.8411, 0.4628, 0.6702], ["Ge", 0.2867, 0.3958, 0.8119], ["N", 0.8775, 0.6562, 0.6198], ["O", 0.9415, 0.7978, 0.828], ["O", 0.8092, 0.9057, 0.8145], ["O", 0.1986, 0.1351, 0.6895], ["O", 0.8064, 0.1243, 0.7571], ["Al", 0.5137, 0.1498, 0.8939], ["Al", 0.5007, 0.8293, 0.6341], ["Al", 0.1259, 0.2317, 0.8562], ["O", 0.637, 0.157, 0.923], ["O", 0.671, 0.8893, 0.6173], ["O", 0.4955, 0.2836, 0.7012], ["O", 0.1129, 0.2604, 0.9411], ["O", 0.1846, 0.5091, 0.9125], ["O", 0.0999, 0.0418, 0.8583], ["N", 0.8258, 0.0663, 0.9187], ["N", 0.1797, 0.8375, 0.9622], ["Al", 0.9939, 0.9815, 0.8259], ["O", 0.195, 0.4592, 0.6611], ["O", 0.3491, 0.1408, 0.9619], ["Ge", 0.0308, 0.6817, 0.9501], ["Ge", 0.6791, 0.9916, 0.6884], ["Ge", 0.0003, 0.8297, 0.6327], ["O", 0.9863, 0.1422, 0.8307], ["O", 0.0316, 0.424, 0.7096], ["O", 0.6662, 0.3637, 0.8288]]}, "structure_after_r2scan": {"lattice_angstrom": [[9.567, 5.524, 0.0], [-9.567, 5.524, 0.0], [0.0, 0.0, 48.353]], "sites_fractional": [["Ga", 0.9988, 0.4943, 0.5806], ["Ga", 0.1656, 0.8316, 0.5792], ["Ga", 0.9964, 0.9936, 0.5808], ["Ga", 0.1688, 0.3316, 0.5788], ["Ga", 0.3374, 0.6568, 0.5838], ["Ga", 0.3381, 0.1659, 0.579], ["Ga", 0.4983, 0.4984, 0.5763], ["Ga", 0.6664, 0.8345, 0.5797], ["Ga", 0.4962, 0.9912, 0.5802], ["Ga", 0.6655, 0.3326, 0.5807], ["Ga", 0.8354, 0.6611, 0.5816], ["Ga", 0.839, 0.1652, 0.5797], ["N", 0.1687, 0.663, 0.5695], ["N", 0.334, 0.9971, 0.5663], ["N", 0.167, 0.1616, 0.568], ["N", 0.331, 0.4971, 0.5649], ["N", 0.4973, 0.8273, 0.5668], ["N", 0.5031, 0.3304, 0.5653], ["N", 0.6708, 0.668, 0.568], ["N", 0.8335, 0.998, 0.566], ["N", 0.6664, 0.1634, 0.5695], ["N", 0.8329, 0.4946, 0.567], ["N", 0.9983, 0.8285, 0.5665], ["N", 0.0014, 0.332, 0.5662], ["Ga", 0.1677, 0.6658, 0.5278], ["Ga", 0.3335, 0.9996, 0.5263], ["Ga", 0.1665, 0.1658, 0.527], ["Ga", 0.3324, 0.5005, 0.5258], ["Ga", 0.499, 0.8318, 0.5268], ["Ga", 0.5007, 0.3326, 0.5257], ["Ga", 0.6686, 0.668, 0.5269], ["Ga", 0.8335, 0.9997, 0.5263], ["Ga", 0.6665, 0.1663, 0.5274], ["Ga", 0.8334, 0.4996, 0.5268], ["Ga", 0.9994, 0.8327, 0.5266], ["Ga", 0.0003, 0.3336, 0.5263], ["N", 0.0, 0.5, 0.5133], ["N", 0.1667, 0.8333, 0.5133], ["N", 0.0, 0.0, 0.5133], ["N", 0.1667, 0.3333, 0.5133], ["N", 0.3333, 0.6667, 0.5133], ["N", 0.3333, 0.1667, 0.5133], ["N", 0.5, 0.5, 0.5133], ["N", 0.6667, 0.8333, 0.5133], ["N", 0.5, 0.0, 0.5133], ["N", 0.6667, 0.3333, 0.5133], ["N", 0.8333, 0.6667, 0.5133], ["N", 0.8333, 0.1667, 0.5133], ["Ga", 0.0, 0.5, 0.4728], ["Ga", 0.1667, 0.8333, 0.4728], ["Ga", 0.0, 0.0, 0.4728], ["Ga", 0.1667, 0.3333, 0.4728], ["Ga", 0.3333, 0.6667, 0.4728], ["Ga", 0.3333, 0.1667, 0.4728], ["Ga", 0.5, 0.5, 0.4728], ["Ga", 0.6667, 0.8333, 0.4728], ["Ga", 0.5, 0.0, 0.4728], ["Ga", 0.6667, 0.3333, 0.4728], ["Ga", 0.8333, 0.6667, 0.4728], ["Ga", 0.8333, 0.1667, 0.4728], ["N", 0.1667, 0.6667, 0.4596], ["N", 0.3333, 1.0, 0.4596], ["N", 0.1667, 0.1667, 0.4596], ["N", 0.3333, 0.5, 0.4596], ["N", 0.5, 0.8333, 0.4596], ["N", 0.5, 0.3333, 0.4596], ["N", 0.6667, 0.6667, 0.4596], ["N", 0.8333, 1.0, 0.4596], ["N", 0.6667, 0.1667, 0.4596], ["N", 0.8333, 0.5, 0.4596], ["N", 0.0, 0.8333, 0.4596], ["N", 1.0, 0.3333, 0.4596], ["Ga", 0.1667, 0.6667, 0.4191], ["Ga", 0.3333, 1.0, 0.4191], ["Ga", 0.1667, 0.1667, 0.4191], ["Ga", 0.3333, 0.5, 0.4191], ["Ga", 0.5, 0.8333, 0.4191], ["Ga", 0.5, 0.3333, 0.4191], ["Ga", 0.6667, 0.6667, 0.4191], ["Ga", 0.8333, 1.0, 0.4191], ["Ga", 0.6667, 0.1667, 0.4191], ["Ga", 0.8333, 0.5, 0.4191], ["Ga", 0.0, 0.8333, 0.4191], ["Ga", 1.0, 0.3333, 0.4191], ["N", 0.0, 0.5, 0.4059], ["N", 0.1667, 0.8333, 0.4059], ["N", 0.0, 0.0, 0.4059], ["N", 0.1667, 0.3333, 0.4059], ["N", 0.3333, 0.6667, 0.4059], ["N", 0.3333, 0.1667, 0.4059], ["N", 0.5, 0.5, 0.4059], ["N", 0.6667, 0.8333, 0.4059], ["N", 0.5, 0.0, 0.4059], ["N", 0.6667, 0.3333, 0.4059], ["N", 0.8333, 0.6667, 0.4059], ["N", 0.8333, 0.1667, 0.4059], ["Ga", 0.0, 0.5, 0.3654], ["Ga", 0.1667, 0.8333, 0.3654], ["Ga", 0.0, 0.0, 0.3654], ["Ga", 0.1667, 0.3333, 0.3654], ["Ga", 0.3333, 0.6667, 0.3654], ["Ga", 0.3333, 0.1667, 0.3654], ["Ga", 0.5, 0.5, 0.3654], ["Ga", 0.6667, 0.8333, 0.3654], ["Ga", 0.5, 0.0, 0.3654], ["Ga", 0.6667, 0.3333, 0.3654], ["Ga", 0.8333, 0.6667, 0.3654], ["Ga", 0.8333, 0.1667, 0.3654], ["N", 0.1667, 0.6667, 0.3522], ["N", 0.3333, 1.0, 0.3522], ["N", 0.1667, 0.1667, 0.3522], ["N", 0.3333, 0.5, 0.3522], ["N", 0.5, 0.8333, 0.3522], ["N", 0.5, 0.3333, 0.3522], ["N", 0.6667, 0.6667, 0.3522], ["N", 0.8333, 1.0, 0.3522], ["N", 0.6667, 0.1667, 0.3522], ["N", 0.8333, 0.5, 0.3522], ["N", 0.0, 0.8333, 0.3522], ["N", 1.0, 0.3333, 0.3522], ["H", 0.3333, 1.0, 0.3311], ["H", 0.1667, 0.1667, 0.3311], ["H", 0.3333, 0.5, 0.3311], ["H", 0.5, 0.8333, 0.3311], ["H", 0.6667, 0.6667, 0.3311], ["H", 0.6667, 0.1667, 0.3311], ["H", 0.8333, 0.5, 0.3311], ["H", 0.0, 0.8333, 0.3311], ["H", 1.0, 0.3333, 0.3311], ["Ga", 0.0017, 0.5044, 0.0009], ["Ga", 0.17, 0.8382, 0.001], ["Ga", 0.9961, 0.0021, 0.0005], ["Ga", 0.1661, 0.3334, 0.0024], ["Ga", 0.3362, 0.6719, 0.9987], ["Ga", 0.3363, 0.1656, 0.9983], ["Ga", 0.5031, 0.5108, 0.9974], ["Ga", 0.6705, 0.8438, 0.0021], ["Ga", 0.4982, 0.9989, 0.0008], ["Ga", 0.6675, 0.3403, 0.9988], ["Ga", 0.837, 0.6737, 0.0011], ["Ga", 0.8272, 0.1689, 0.9994], ["N", 0.1699, 0.6688, 0.0136], ["N", 0.3349, 0.0025, 0.0144], ["N", 0.1691, 0.1684, 0.012], ["N", 0.3332, 0.5004, 0.0123], ["N", 0.4988, 0.8347, 0.0147], ["N", 0.5004, 0.3406, 0.0111], ["N", 0.6704, 0.6741, 0.0134], ["N", 0.8333, 0.0099, 0.0149], ["N", 0.6621, 0.1723, 0.0132], ["N", 0.8325, 0.5029, 0.0137], ["N", 0.0018, 0.8377, 0.0139], ["N", 0.9993, 0.3341, 0.0122], ["Ga", 0.168, 0.6674, 0.0536], ["Ga", 0.3338, 0.0002, 0.0539], ["Ga", 0.1674, 0.1662, 0.0534], ["Ga", 0.3345, 0.5011, 0.0533], ["Ga", 0.4993, 0.8334, 0.0541], ["Ga", 0.5003, 0.3345, 0.0524], ["Ga", 0.6673, 0.6676, 0.0536], ["Ga", 0.8329, 0.0013, 0.0543], ["Ga", 0.6655, 0.1674, 0.0534], ["Ga", 0.8325, 0.5, 0.0537], ["Ga", 0.0002, 0.8336, 0.0539], ["Ga", 0.9991, 0.3329, 0.0536], ["N", 0.0, 0.5, 0.0669], ["N", 0.1667, 0.8333, 0.0669], ["N", 0.0, 0.0, 0.0669], ["N", 0.1667, 0.3333, 0.0669], ["N", 0.3333, 0.6667, 0.0669], ["N", 0.3333, 0.1667, 0.0669], ["N", 0.5, 0.5, 0.0669], ["N", 0.6667, 0.8333, 0.0669], ["N", 0.5, 0.0, 0.0669], ["N", 0.6667, 0.3333, 0.0669], ["N", 0.8333, 0.6667, 0.0669], ["N", 0.8333, 0.1667, 0.0669], ["Ga", 0.0, 0.5, 0.1074], ["Ga", 0.1667, 0.8333, 0.1074], ["Ga", 0.0, 0.0, 0.1074], ["Ga", 0.1667, 0.3333, 0.1074], ["Ga", 0.3333, 0.6667, 0.1074], ["Ga", 0.3333, 0.1667, 0.1074], ["Ga", 0.5, 0.5, 0.1074], ["Ga", 0.6667, 0.8333, 0.1074], ["Ga", 0.5, 0.0, 0.1074], ["Ga", 0.6667, 0.3333, 0.1074], ["Ga", 0.8333, 0.6667, 0.1074], ["Ga", 0.8333, 0.1667, 0.1074], ["N", 0.1667, 0.6667, 0.1207], ["N", 0.3333, 1.0, 0.1207], ["N", 0.1667, 0.1667, 0.1207], ["N", 0.3333, 0.5, 0.1207], ["N", 0.5, 0.8333, 0.1207], ["N", 0.5, 0.3333, 0.1207], ["N", 0.6667, 0.6667, 0.1207], ["N", 0.8333, 1.0, 0.1207], ["N", 0.6667, 0.1667, 0.1207], ["N", 0.8333, 0.5, 0.1207], ["N", 0.0, 0.8333, 0.1207], ["N", 1.0, 0.3333, 0.1207], ["Ga", 0.1667, 0.6667, 0.1611], ["Ga", 0.3333, 1.0, 0.1611], ["Ga", 0.1667, 0.1667, 0.1611], ["Ga", 0.3333, 0.5, 0.1611], ["Ga", 0.5, 0.8333, 0.1611], ["Ga", 0.5, 0.3333, 0.1611], ["Ga", 0.6667, 0.6667, 0.1611], ["Ga", 0.8333, 1.0, 0.1611], ["Ga", 0.6667, 0.1667, 0.1611], ["Ga", 0.8333, 0.5, 0.1611], ["Ga", 0.0, 0.8333, 0.1611], ["Ga", 1.0, 0.3333, 0.1611], ["N", 0.0, 0.5, 0.1744], ["N", 0.1667, 0.8333, 0.1744], ["N", 0.0, 0.0, 0.1744], ["N", 0.1667, 0.3333, 0.1744], ["N", 0.3333, 0.6667, 0.1744], ["N", 0.3333, 0.1667, 0.1744], ["N", 0.5, 0.5, 0.1744], ["N", 0.6667, 0.8333, 0.1744], ["N", 0.5, 0.0, 0.1744], ["N", 0.6667, 0.3333, 0.1744], ["N", 0.8333, 0.6667, 0.1744], ["N", 0.8333, 0.1667, 0.1744], ["Ga", 0.0, 0.5, 0.2149], ["Ga", 0.1667, 0.8333, 0.2149], ["Ga", 0.0, 0.0, 0.2149], ["Ga", 0.1667, 0.3333, 0.2149], ["Ga", 0.3333, 0.6667, 0.2149], ["Ga", 0.3333, 0.1667, 0.2149], ["Ga", 0.5, 0.5, 0.2149], ["Ga", 0.6667, 0.8333, 0.2149], ["Ga", 0.5, 0.0, 0.2149], ["Ga", 0.6667, 0.3333, 0.2149], ["Ga", 0.8333, 0.6667, 0.2149], ["Ga", 0.8333, 0.1667, 0.2149], ["N", 0.1667, 0.6667, 0.2281], ["N", 0.3333, 1.0, 0.2281], ["N", 0.1667, 0.1667, 0.2281], ["N", 0.3333, 0.5, 0.2281], ["N", 0.5, 0.8333, 0.2281], ["N", 0.5, 0.3333, 0.2281], ["N", 0.6667, 0.6667, 0.2281], ["N", 0.8333, 1.0, 0.2281], ["N", 0.6667, 0.1667, 0.2281], ["N", 0.8333, 0.5, 0.2281], ["N", 0.0, 0.8333, 0.2281], ["N", 1.0, 0.3333, 0.2281], ["H", 0.3333, 1.0, 0.2492], ["H", 0.1667, 0.1667, 0.2492], ["H", 0.3333, 0.5, 0.2492], ["H", 0.5, 0.8333, 0.2492], ["H", 0.6667, 0.6667, 0.2492], ["H", 0.6667, 0.1667, 0.2492], ["H", 0.8333, 0.5, 0.2492], ["H", 0.0, 0.8333, 0.2492], ["H", 1.0, 0.3333, 0.2492], ["Ge", 0.5158, 0.7045, 0.9456], ["Al", 0.1152, 0.1432, 0.7703], ["N", 0.4008, 0.3832, 0.6588], ["O", 0.2584, 0.3583, 0.7125], ["O", 0.9703, 0.7302, 0.7793], ["O", 0.6639, 0.3686, 0.6205], ["Al", 0.3976, 0.1479, 0.7682], ["Ge", 0.3394, 0.2917, 0.6911], ["O", 0.1718, 0.3071, 0.7832], ["O", 0.6457, 0.8631, 0.965], ["O", 0.0855, 0.0091, 0.7947], ["O", 0.0145, 0.8306, 0.6682], ["O", 0.3874, 0.1669, 0.6167], ["O", 0.7623, 0.333, 0.7233], ["Al", 0.8285, 0.1945, 0.883], ["O", 0.8532, 0.664, 0.9614], ["Al", 0.3341, 0.0001, 0.6321], ["Ge", 0.9736, 0.0677, 0.9353], ["O", 0.6881, 0.3803, 0.9577], ["O", 0.7474, 0.0111, 0.8657], ["O", 0.8102, 0.8149, 0.8839], ["Al", 0.8127, 0.7604, 0.7937], ["Ge", 0.8383, 0.4891, 0.6362], ["O", 0.1304, 0.8932, 0.7183], ["N", 0.5558, 0.8225, 0.9154], ["O", 0.4546, 0.2787, 0.7921], ["O", 0.6727, 0.8949, 0.7171], ["O", 0.8693, 0.351, 0.9084], ["O", 0.7799, 0.1749, 0.963], ["O", 0.3549, 0.9964, 0.9118], ["O", 0.3184, 0.008, 0.6665], ["O", 0.5363, 0.3168, 0.894], ["O", 0.0842, 0.8163, 0.8739], ["N", 0.9555, 0.9543, 0.6189], ["Al", 0.9923, 0.8971, 0.8858], ["O", 0.8698, 0.3024, 0.8493], ["Al", 0.0278, 0.3422, 0.6382], ["O", 0.5077, 0.8507, 0.6702], ["O", 0.4011, 0.9106, 0.7175], ["O", 0.6943, 0.576, 0.9108], ["Ge", 0.8538, 0.3245, 0.6915], ["O", 0.0074, 0.0669, 0.7409], ["Al", 0.1507, 0.3299, 0.9089], ["O", 0.1663, 0.8785, 0.6169], ["Ge", 0.6627, 0.4823, 0.8785], ["O", 0.9931, 0.5145, 0.9635], ["O", 0.9172, 0.2614, 0.6649], ["Ge", 0.5786, 0.1968, 0.7139], ["Al", 0.8784, 0.5505, 0.7907], ["O", 0.2708, 0.26, 0.8364], ["O", 0.6784, 0.0965, 0.8159], ["O", 0.257, 0.2991, 0.8867], ["O", 0.7955, 0.9743, 0.6677], ["N", 0.3796, 0.6488, 0.6216], ["Ge", 0.6969, 0.9234, 0.7541], ["O", 0.0692, 0.568, 0.8667], ["O", 0.1595, 0.4133, 0.8345], ["Al", 0.1366, 0.8734, 0.792], ["Al", 0.7834, 0.0303, 0.8285], ["Al", 0.4346, 0.9412, 0.7527], ["O", 0.2008, 0.8739, 0.8249], ["O", 0.528, 0.8695, 0.7665], ["Al", 0.4892, 0.338, 0.6321], ["O", 0.3573, 0.6597, 0.9617], ["O", 0.0482, 0.9908, 0.9159], ["Ge", 0.5578, 0.4293, 0.8117], ["Ge", 0.8359, 0.0037, 0.6335], ["O", 0.4468, 0.5056, 0.8073], ["Al", 0.9825, 0.6802, 0.848], ["Al", 0.746, 0.2415, 0.7583], ["Ge", 0.1318, 0.051, 0.7226], ["O", 0.0106, 0.2394, 0.884], ["O", 0.7599, 0.8139, 0.7637], ["Al", 0.0261, 0.4539, 0.8381], ["O", 0.8272, 0.5538, 0.8663], ["Ge", 0.0338, 0.5145, 0.9006], ["O", 0.8899, 0.1677, 0.6166], ["Al", 0.2152, 0.9642, 0.8546], ["Ge", 0.643, 0.9995, 0.9395], ["Ge", 0.6828, 0.5356, 0.9449], ["Ge", 0.176, 0.8727, 0.6847], ["Al", 0.3865, 0.2889, 0.8672], ["O", 0.3284, 0.6187, 0.7078], ["N", 0.668, 0.1481, 0.6873], ["O", 0.1703, 0.3547, 0.6165], ["O", 0.4609, 0.4532, 0.6119], ["Ge", 0.6916, 0.2269, 0.8373], ["N", 0.5446, 0.1438, 0.7501], ["O", 0.9343, 0.9751, 0.9661], ["O", 0.4785, 0.9736, 0.9624], ["N", 0.5453, 0.5599, 0.959], ["Ge", 0.3312, 0.4765, 0.6374], ["O", 0.3022, 0.9563, 0.7727], ["Al", 0.3598, 0.7753, 0.6953], ["O", 0.9996, 0.64, 0.9154], ["O", 0.2043, 0.7355, 0.6779], ["Ge", 0.3272, 0.9832, 0.9465], ["O", 0.6437, 0.1642, 0.8721], ["O", 0.5291, 0.4631, 0.8549], ["O", 0.4499, 0.9466, 0.6181], ["O", 0.8211, 0.3834, 0.7796], ["O", 0.3696, 0.1142, 0.8654], ["O", 0.7199, 0.567, 0.7981], ["O", 0.9834, 0.5657, 0.8199], ["O", 0.9627, 0.4477, 0.6191], ["Ge", 0.1887, 0.46, 0.6995], ["O", 0.2619, 0.1527, 0.7492], ["Ge", 0.7213, 0.8973, 0.8943], ["Al", 0.7632, 0.2884, 0.9387], ["O", 0.8297, 0.4554, 0.6708], ["Ge", 0.2705, 0.3826, 0.8122], ["N", 0.8731, 0.6525, 0.6201], ["O", 0.9261, 0.7846, 0.8282], ["O", 0.7933, 0.892, 0.8143], ["O", 0.1873, 0.1228, 0.6895], ["O", 0.7891, 0.1087, 0.758], ["Al", 0.4983, 0.1361, 0.8933], ["Al", 0.4938, 0.8242, 0.6344], ["Al", 0.1101, 0.2175, 0.8564], ["O", 0.621, 0.1399, 0.9229], ["O", 0.6645, 0.887, 0.6173], ["O", 0.4855, 0.2765, 0.7012], ["O", 0.0982, 0.2444, 0.9415], ["O", 0.1675, 0.4942, 0.9135], ["O", 0.0839, 0.0281, 0.8584], ["N", 0.8108, 0.0496, 0.9187], ["N", 0.1711, 0.8339, 0.9621], ["Al", 0.9776, 0.9677, 0.8259], ["O", 0.1844, 0.4509, 0.6612], ["O", 0.3459, 0.1362, 0.9618], ["Ge", 0.0247, 0.6763, 0.9498], ["Ge", 0.6669, 0.9843, 0.6889], ["Ge", 0.9939, 0.8259, 0.6334], ["O", 0.9706, 0.1285, 0.8307], ["O", 0.0206, 0.4142, 0.71], ["O", 0.6382, 0.3446, 0.8316]]}, "definitions": "The barrier for holes is the channel's valence edge less the insulator's, and that for electrons is the insulator's conduction edge less the channel's. By our own rule, the glass's valence edge passes over one filled level for every 20 anions, which in oxides usually puts it 0.2 to 0.7 eV under the highest, and with nitrogen can put it further. Its conduction edge passes over up to as many empty levels that are spread over fewer than ten atoms.", "run_times": ["r²SCAN and HSE06 on the channel's crystal (4 atoms): 11 s on 16 vCPUs (Intel Xeon).", "melt, quench and vibrations of the glass with PET-MAD, 6 runs (123 atoms): 3,358 to 3,711 s each on 4 vCPUs (AMD EPYC).", "r²SCAN relaxation of the glass in the DFT code, 6 runs (123 atoms): 245 to 527 s each on 16 vCPUs (AMD EPYC, Intel Xeon).", "levels of the glass in the DFT code, once with HSE06 and twice with dielectric-dependent PBE0, 6 runs (123 atoms): 474 to 824 s each on 16 vCPUs (AMD EPYC, Intel Xeon).", "melt and quench of the insulator on the channel with PET-MAD, 10 runs (304 atoms): 665 to 2,648 s each on 16 vCPUs (AMD EPYC, Intel Xeon).", "r²SCAN relaxation of the stack in the DFT code, 10 runs (394 atoms): 432 to 2,229 s each on 16 vCPUs (AMD EPYC, Intel Xeon)."]}